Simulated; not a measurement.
{"formula": "Sr5Ca3Mn5Ti3O24", "space_group": "P1", "property": "Bader charges", "method": {"name": "r²SCAN+U (U = 1.7 eV on Mn and 1.4 eV on Ti), with Bader's analysis of the density", "program": "our DFT code", "known_error": "In our tests on over 100 crystals, our DFT code's and VASP's mean charges of an element differed by 0.01 e in the median, and by about 0.3 e at most, in perchlorates, where our DFT code's match a calculation with all the electrons."}, "notes": ["Sites are numbered by element in the order of the structure's list, and are given only where an element's atoms differ by 0.05 e or more.", "A Bader charge is not an oxidation state: in a salt it's usually smaller, and in an alloy it also counts how the atoms share the space.", "Our own script averages the atoms' charges, and gives any maximum of the density on a bond between two like atoms of a non-metal or metalloid to those atoms.", "The remaining notes are on the crystal's structure and ground state.", "In our tests on oxides, the gap in r²SCAN with a U missed measured ones by 0.5 eV on average, and was about as often too wide as too narrow.", "r²SCAN+U can choose the wrong magnetic order, or give one to a crystal that really has none."], "caution": "The crystal's structure or ground state is in some doubt; see the notes after the results.", "values": {"mean_charges_e": {"Sr": 1.61, "Ca": 1.63, "Mn": 2.02, "Ti": 2.37, "O": -1.26}, "charges_of_unlike_sites_e": {"O1": -1.26, "O2": -1.27, "O3": -1.26, "O4": -1.2, "O5": -1.23, "O6": -1.24, "O7": -1.22, "O8": -1.23, "O9": -1.24, "O10": -1.22, "O11": -1.2, "O12": -1.28, "O13": -1.28, "O14": -1.27, "O15": -1.22, "O16": -1.25, "O17": -1.3, "O18": -1.33, "O19": -1.28, "O20": -1.25, "O21": -1.33, "O22": -1.28, "O23": -1.31, "O24": -1.22}, "mean_basin_volumes_Å3": {"Sr": 14.7, "Ca": 11.5, "Mn": 6.6, "Ti": 6.6, "O": 11.8}}, "structure": {"cell": {"a": 7.64, "b": 7.618, "c": 7.624, "alpha": 89.99, "beta": 90.2, "gamma": 90.01}, "sites": [["Sr", "1a", 0, 0, 0], ["Sr", "1a", -0.004, 1.0007, 0.5004], ["Sr", "1a", 0.4972, 0.4964, 0.0099], ["Sr", "1a", 0.4893, -0.0006, 0.5005], ["Sr", "1a", 0.4872, -0.0002, 0.0029], ["Ca", "1a", 0.0123, 0.4976, 0.5101], ["Ca", "1a", 0.0128, 0.4966, 1.0187], ["Ca", "1a", 0.4984, 0.4953, 0.5092], ["Mn", "1a", 0.2476, 0.2514, 0.2565], ["Mn", "1a", 0.2478, 0.7449, 0.2565], ["Mn", "1a", 0.2471, 0.745, 0.7543], ["Mn", "1a", 0.247, 0.2517, 0.7543], ["Mn", "1a", 0.7483, 0.2508, 0.2563], ["Ti", "1a", 0.7502, 0.2517, 0.7533], ["Ti", "1a", 0.7482, 0.7446, 0.2571], ["Ti", "1a", 0.7502, 0.7452, 0.7539], ["O", "1a", 0.0024, 0.2376, 0.7387], ["O", "1a", 0.0035, 0.7228, 0.2767], ["O", "1a", 0.0029, 0.7599, 0.7329], ["O", "1a", 0.2201, 0.4983, 0.7754], ["O", "1a", 0.2258, 0.759, 0.0057], ["O", "1a", 0.2291, -0.0007, 0.2712], ["O", "1a", 0.2639, 0.2767, 0.5051], ["O", "1a", 0.231, 0.2377, 0.006], ["O", "1a", 0.2612, -0.0011, 0.7395], ["O", "1a", 0.2708, 0.72, 0.5053], ["O", "1a", 0.2653, 0.4981, 0.2375], ["O", "1a", 0.4924, 0.2677, 0.7636], ["O", "1a", 0.4927, 0.7297, 0.7692], ["O", "1a", 0.4931, 0.7634, 0.2375], ["O", "1a", 0.4962, 0.2314, 0.2409], ["O", "1a", 0.7242, 0.4942, 0.292], ["O", "1a", 0.7322, 0.7785, 0.5032], ["O", "1a", 0.7358, -0.001, 0.7829], ["O", "1a", 0.7664, 0.2857, 0.0081], ["O", "1a", 0.7355, 0.2178, 0.4996], ["O", "1a", 0.7712, 0.7112, 0.0046], ["O", "1a", 0.7655, 0.0029, 0.2257], ["O", "1a", 0.7599, 0.4981, 0.711], ["O", "1a", 0.999, 0.2788, 0.2735]], "relaxed_in": "r²SCAN+U (U = 1.7 eV on Mn and 1.4 eV on Ti)", "starting_structure": "a calculated one from the Alexandria database"}, "ground_state": {"method": "r²SCAN+U", "program": "our DFT code", "energy_above_hull_meV_per_atom": 31, "magnetic_order": "ferrimagnetic", "kind_of_order_is_decided_in_this_method": false}, "notes_on_the_results": {"notes": ["The remaining notes are on the crystal's structure and ground state.", "The crystal's relaxation moved far from the starting structure.", "The magnetic order is undecided, since the lowest states are too close to rank with confidence."]}, "run_times": {"this_property": ["Our DFT code, r²SCAN+U single point with Bader charges (40 atoms, 96 k-points, spin-polarised): 3.0 min on 16 vCPUs (AMD EPYC)."]}}